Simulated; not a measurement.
{"material": "amorphous B₆₄H₂₉N₇ at 2.025 g/cm³", "nominal_atomic_percent": {"B": 64.0, "H": 29.0, "N": 7.0}, "how_its_cells_were_made": "Learned potentials (NEPs) cooled 6 melts of about 126 atoms (starting temperature 2100 to 2400 K) at 4.7 to 20 K/ps, at the stated density. Of several coolings of each, the amorphous one of lowest energy was annealed by the learned potential PET-MAD. The amorphous ones were 6 from NEP89. VASP, in r²SCAN+rVV10 without spin, then relaxed each glass's atoms at 0 K. Springs hindered gas molecules from forming while it was hot. The density is an input. So fast a quench leaves far more dangling bonds than a real film has, and the composition may really crystallise or unmix.", "cell": "Number 6 of 6. One cell's values scatter about the glass's.", "atoms_in_the_cell": {"B": 79, "H": 36, "N": 9}, "structure": {"method": "A learned potential's quench, last relaxed in r²SCAN+rVV10 by our DFT code.", "cubic_cell_side_angstrom": 9.411, "positions_angstrom": {"B": [[6.24, 8.07, 3.12], [5.98, 9.17, 1.67], [3.93, 1.6, 3.02], [8.97, 8.4, 7.52], [8.17, 7.9, 9.27], [7.69, 1.31, 8.9], [7.74, 6.98, 7.86], [2.21, 2.58, 8.1], [3.08, 3.44, 2.82], [4.85, 4.73, 7.22], [7.16, 9.24, 0.39], [5.84, 9.07, 7.43], [0.83, 3.16, 8.45], [3.5, 8.52, 8.76], [1.79, 1.0, 1.01], [0.27, 9.23, 3.58], [9.14, 3.74, 4.04], [1.29, 3.43, 4.93], [4.14, 6.68, 5.04], [0.84, 1.67, 7.35], [3.57, 5.13, 4.78], [6.49, 7.97, 8.71], [5.69, 1.46, 2.37], [3.32, 7.55, 6.21], [6.61, 0.35, 3.27], [7.07, 4.68, 2.65], [1.63, 0.24, 6.58], [5.72, 8.98, 4.5], [7.06, 1.07, 7.13], [3.27, 1.98, 0.31], [6.57, 8.84, 5.94], [8.76, 0.86, 7.62], [1.83, 9.01, 8.36], [4.8, 6.64, 6.77], [1.65, 3.9, 1.75], [1.19, 3.34, 3.22], [4.89, 1.83, 9.22], [1.98, 4.33, 7.69], [4.65, 7.75, 3.84], [9.26, 0.87, 2.28], [1.5, 0.5, 4.69], [7.83, 7.72, 6.25], [1.88, 7.06, 6.95], [3.39, 8.11, 2.64], [6.25, 7.5, 7.03], [5.09, 5.37, 5.66], [1.8, 2.71, 0.49], [8.73, 2.45, 2.74], [3.1, 0.32, 2.09], [5.25, 1.16, 4.06], [3.97, 9.39, 4.24], [0.9, 2.19, 2.01], [8.17, 2.29, 4.43], [3.52, 3.65, 7.34], [8.16, 0.89, 3.52], [4.04, 8.72, 1.08], [2.35, 4.37, 5.83], [3.54, 5.07, 8.5], [1.57, 0.72, 2.82], [0.97, 1.79, 5.64], [2.32, 6.3, 5.35], [5.42, 5.07, 0.58], [8.21, 0.04, 6.22], [4.57, 0.48, 8.18], [4.97, 7.63, 2.06], [9.17, 3.02, 5.6], [8.89, 0.06, 9.11], [9.04, 0.78, 4.98], [3.73, 2.0, 8.01], [4.42, 1.03, 1.39], [4.11, 3.93, 5.8], [3.24, 3.57, 1.12], [2.09, 2.08, 3.86], [3.39, 7.02, 7.91], [3.12, 0.44, 7.41], [2.03, 5.96, 8.29], [2.98, 9.18, 5.63], [1.29, 5.52, 6.67], [6.16, 0.64, 8.67]], "H": [[6.24, 3.95, 4.44], [4.64, 4.77, 3.18], [7.08, 2.49, 4.79], [8.65, 3.51, 6.54], [8.09, 5.65, 4.25], [5.7, 5.75, 9.07], [1.59, 6.59, 4.45], [8.31, 7.05, 5.38], [1.09, 4.93, 1.49], [8.91, 6.16, 0.8], [7.58, 4.93, 7.49], [5.67, 7.46, 9.34], [5.69, 3.29, 3.03], [9.17, 3.49, 8.8], [8.97, 5.34, 8.24], [8.12, 3.05, 1.92], [4.4, 2.94, 5.26], [5.62, 2.75, 9.31], [5.48, 1.9, 4.93], [8.71, 0.31, 1.42], [7.74, 2.38, 9.4], [0.98, 8.5, 0.72], [6.23, 5.38, 5.33], [9.07, 5.59, 2.96], [3.22, 5.51, 2.76], [5.11, 6.56, 1.58], [6.31, 2.34, 1.91], [5.84, 4.26, 7.68], [8.5, 7.38, 1.85], [0.13, 8.06, 3.47], [7.39, 5.12, 0.59], [1.37, 6.25, 9.24], [2.44, 7.39, 2.66], [6.63, 2.07, 6.67], [0.15, 5.46, 6.39], [7.17, 7.32, 3.21]], "N": [[7.99, 5.57, 8.15], [6.71, 4.84, 1.3], [8.85, 7.15, 0.93], [1.01, 9.38, 0.17], [1.05, 8.31, 7.24], [6.09, 4.11, 3.46], [8.38, 5.04, 3.48], [4.03, 4.64, 0.47], [3.6, 4.76, 3.34]]}}, "density": {"method": "It's an input.", "g_per_cm3": 2.02}, "pressure": {"method": "The static pressure at that density, in r²SCAN+rVV10 by our DFT code.", "known_error": "It was within 1.5 GPa of VASP's in 19 films. It depends on the quench, and isn't a prediction of a deposited film's stress.", "gpa": 7.7}, "thermal_conductivity": {"method": "Calculated by the harmonic theory of Allen and Feldman, in r²SCAN+rVV10 without spin, by our plane-wave PAW DFT code. That relaxed the cell's atoms again at its volume, to 0.003 eV/Å, and found its force constants by perturbation theory, at 500 eV and the k-point (¼, ¼, ¼). They were interpolated to 4×4×4 wavevectors. The long-ranged forces of the Born charges are left out in this cell, where the filled and empty levels at that k-point, which may be a defect's, lie within 0.5 eV, and the levels there are smeared by 0.05 eV. A mode's diffusivity sums its couplings to the others by the heat flux, and we gave that sum's delta function a Gaussian's standard deviation of 2.1 meV, which is four spacings of the lower half of the modes. The modes have Bose–Einstein statistics, and the structure is frozen at every temperature. Anharmonicity, the long free paths of sound waves, any electrons' heat and a film's interfaces are left out.", "known_error": "It failed its check, and can read far too low. For 17 films of silicon nitride, silicon and carbon at room temperature, it gave a median 0.7 of the measured value, and 0.4 to 1.0 for eight in ten. It told them apart no better than one constant does. Hydrogenated silicon came out at a third of the measured value, and a bulk diamond-like carbon at under a tenth. Three carbon films read 0.8 to 1.5 at room temperature, and 0.4 to 0.9 at 100 K.", "cautions": ["Some of these results are doubtful; see the notes after them."], "at_300_k_w_per_m_k": 1.02, "along_x_y_and_z_at_300_k_w_per_m_k": [1.12, 0.841, 1.11], "by_temperature_w_per_m_k": {"100 K": 0.355, "150 K": 0.571, "200 K": 0.755, "250 K": 0.905, "300 K": 1.02, "400 K": 1.19, "500 K": 1.29, "600 K": 1.35}, "notes_on_the_results": {"cautions": ["In this cell, halving or doubling the Gaussian changes the value at 100 K by 22%."]}}, "run_times": ["r²SCAN+rVV10 relaxation, perturbation theory and Allen–Feldman sums in our DFT code (124 atoms): 371 s on 16 vCPUs (AMD EPYC)."]}